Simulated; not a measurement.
{"formula": "ZnBe2Te3", "space_group": "Cc", "property": "dielectric response", "method": {"name": "r²SCAN perturbation theory, at 0 K", "program": "dft", "known_error": "In our tests against measurements, in r²SCAN, electronic permittivities of main-group and closed-shell compounds were typically 4% too high (65 crystals), and static ones under 20 were 4% off (85, mostly measured at room temperature)."}, "notes": ["The indices and the reflectance, at normal incidence, hold well below the gap and above the vibrations, and the polarisability is by Clausius and Mossotti's relation. A single permittivity is a mean over directions, and the single index and the reflectance follow from the mean electronic permittivity. The principal indices are listed lowest first, and the birefringence is their spread.", "Tensors have x along a and y in the plane of a and b, and a Born tensor is that of the atom at its site's listed position, with a row for each direction of the field. An element's sites are numbered in the structure's order.", "The listed frequencies are harmonic, at Γ and transverse, with each degenerate set given once. Stability away from Γ wasn't calculated.", "The static permittivity is for a cell that keeps its shape, so it leaves out any part from a piezoelectric strain.", "The values leave out spin–orbit coupling.", "The remaining notes are on the crystal's structure and ground state.", "The gap in r²SCAN is typically 20 to 30% too narrow, by our tests.", "With spin–orbit coupling a gap in r²SCAN is usually too narrow, so it needn't be nearer the real one than the gap without."], "caution": "Some of these results are doubtful; see the notes after them.", "values": {"static_permittivity": 9.07, "electronic_permittivity": 7.22, "ionic_permittivity": 1.85, "refractive_index": 2.69, "principal_refractive_indices": [2.677, 2.689, 2.695], "birefringence": 0.018, "reflectance_below_the_gap": 0.209, "electronic_polarisability_Å3_per_formula_unit": 23.7, "static_permittivity_tensor": [[9.07, 0, 0.05], [0, 9.08, 0], [0.05, 0, 9.05]], "electronic_permittivity_tensor": [[7.23, 0, 0.05], [0, 7.23, 0], [0.05, 0, 7.2]], "born_charges_e": [{"site": "Zn", "mean": 1.93, "tensor": [[1.92, -0.01, 0.04], [-0.01, 1.96, -0.05], [0.03, 0.07, 1.9]]}, {"site": "Be1", "mean": 1.51, "tensor": [[1.54, 0.09, -0.09], [-0.07, 1.47, -0.02], [-0.07, 0.02, 1.51]]}, {"site": "Be2", "mean": 1.53, "tensor": [[1.51, 0.07, 0.06], [-0.09, 1.53, -0.06], [0.06, 0.1, 1.54]]}, {"site": "Te1", "mean": -1.63, "tensor": [[-1.56, 0.02, 0.07], [0.01, -1.67, 0], [0.04, 0, -1.66]]}, {"site": "Te2", "mean": -1.63, "tensor": [[-1.65, 0.07, -0.05], [0.08, -1.57, -0.02], [-0.02, -0.02, -1.67]]}, {"site": "Te3", "mean": -1.7, "tensor": [[-1.76, 0.07, -0.04], [0.08, -1.72, -0.05], [-0.03, -0.03, -1.62]]}], "infrared_active_frequencies_cm-1": [59, 59, 73, 80, 90, 92, 106, 108, 116, 119, 135, 137, 139, 140, 151, 184, 185, 186, 186, 186, 188, 398, 400, 411, 415, 427, 431, 436, 442, 443, 452, 458, 469], "permittivity_that_each_adds": [0.0, 0.0, 0.0, 0.06, 0.04, 0.03, 0.04, 0.03, 0.02, 0.01, 0.0, 0.01, 0.0, 0.0, 0.0, 0.12, 0.16, 0.04, 0.13, 0.13, 0.0, 0.08, 0.0, 0.03, 0.01, 0.27, 0.07, 0.16, 0.01, 0.22, 0.11, 0.04, 0.01], "other_optical_frequencies_cm-1": [], "highest_polar_longitudinal_frequency_cm-1": 475}, "structure": {"cell": {"a": 7.108, "b": 12.336, "c": 7.1, "beta": 109.23}, "sites": [["Zn", "4a", 0, 0.0858, 0], ["Be", "4a", 0.0001, 0.4168, 0.0009], ["Be", "4a", 0.0013, 0.2538, 0.5014], ["Te", "4a", 0.1082, 0.4181, 0.3688], ["Te", "4a", 0.1328, 0.26, 0.8704], ["Te", "4a", 0.1368, 0.0931, 0.39]], "relaxed_in": "r²SCAN", "starting_structure": "a calculated one from the Alexandria database"}, "ground_state": {"method": "r²SCAN", "program": "dft", "energy_above_hull_meV_per_atom": 10, "magnetic_order": "none"}, "notes_on_the_results": {"notes": ["The k-mesh may be coarse for the vibrations. It wasn't refined further, since a small error in their forces would change the static permittivity by under 4%.", "Of the 1.85 that the ions add to the mean permittivity, 0.27 comes from the vibration at 427 cm⁻¹ (kinetic energy 94% Be), 0.22 from that at 443 cm⁻¹ (96% Be) and 0.16 from that at 185 cm⁻¹ (60% Zn and 40% Te). The lowest vibration that adds 0.1 or more is at 184 cm⁻¹ (64% Zn and 36% Te), and adds 0.12. The polar vibrations' mean frequency, weighted by what each adds and taken over inverse squares, is 210 cm⁻¹. That leaves out those under 90 cm⁻¹, which together add only 0.07.", "The lowest optical vibration's kinetic energy is 74% Te and 23% Zn, and the highest one's 99% Be."]}, "run_times": {"this_property": ["r²SCAN DFPT Γ-point phonons, permittivity and Born charges with their ground state (12 atoms, 60 k-points, 5×5×5 k-mesh for the density and further k-points of its own for the field's response): 2.0 min on 16 vCPUs (AMD EPYC)."]}}